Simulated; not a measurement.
{"formula": "Be2SeS", "space_group": "P-4m2", "property": "refractive index and optical absorption", "method": {"name": "r²SCAN by independent particles, moved to HSE06's gap, without excitons, local fields, phonons or spin–orbit coupling", "program": "dft", "known_error": "In our tests on 54 crystals with direct gaps over 1.2 eV, it missed the refractive index measured below the gap by 3% on average, while Abbe numbers were about a quarter too high, and absorption near the edge was often only half the measured."}, "notes": ["The onsets share the error of HSE06's gap. In our tests on 150 semiconductors to which it gave 1 to 4 eV, HSE06 missed the measured gap by 0.3 eV on average, and was up to about 1 eV too narrow in ionic ones.", "The remaining notes are on the crystal's structure and ground state.", "The gap in r²SCAN is typically 20 to 30% too narrow, by our tests."], "caution": "Some of these results are doubtful; see the notes after them.", "structure": {"cell": {"a": 3.547, "c": 5.014}, "sites": [["Be", "2g", 0, 0.5, 0.2634], ["Se", "1a", 0, 0, 0], ["S", "1c", 0.5, 0.5, 0.5]], "relaxed_in": "r²SCAN", "starting_structure": "a calculated one, made by putting other elements into a structure from the Materials Project or the Crystallography Open Database and relaxing it with the learned potential PET-OMat"}, "values": {"refractive_index_at_long_wavelengths": 2.3, "electronic_permittivity": 5.27, "refractive_index_at_589_nm": 2.36, "refractive_index_at_589_nm_by_polarisation": {"across c": 2.36, "along c": 2.37}, "birefringence_at_long_wavelengths": 0.005, "birefringence_at_589_nm": 0.006, "abbe_number": 28, "onset_of_direct_absorption_at_1_per_μm_eV": 5.66, "onset_above_band_gap_eV": 2.25, "onset_of_direct_absorption_at_10_per_μm_eV": 6.14, "direct_absorption_at_589_nm_per_μm": 0, "efficiency_of_an_ideal_solar_cell_0.5_μm_thick_by_direct_absorption_percent": 0.0}, "ground_state": {"method": "r²SCAN", "program": "dft", "energy_above_hull_meV_per_atom": 16, "magnetic_order": "none"}, "notes_on_the_results": {"notes": ["Every transition is moved up by 0.42 eV, which makes the least direct gap 3.63 eV, as in HSE06. The band gap in HSE06 is 3.40 eV, and without phonons nothing is absorbed between the two.", "The transition across r²SCAN's least direct gap, at Γ, is weak: its Kane energy 2|p|²/m is 0.12 eV, as a mean over polarisations (0.18 across c and 0.00 along c). That is summed over the 2 transitions within about 0.03 eV of the lowest. The first transition at that point whose mean Kane energy is 1 eV or more lies 2.50 eV higher.", "Direct absorption that is under 1 per μm, but can still matter in a thick piece, begins at the least direct gap of 3.63 eV.", "Some polarisation reaches 1 per μm at 5.52 eV, and at 5.91 eV all of them do, a spread of 0.38 eV. By axis, it is first reached at 5.52 eV across c and 5.91 eV along c.", "Up to 11 eV, the mean ε₂, smoothed, has a peak of 20 at 7.6 eV.", "Spin–orbit coupling, which is left out, narrows the least direct gap by 0.12 eV, and may move the onsets by as much.", "The remaining notes are on the crystal's structure and ground state.", "Another structure of this formula, one from Alexandria in space group I-42d, lies 6 meV per atom below the crystal."]}, "run_times": {"this_property": ["HSE06 single point with band energies (4 atoms, 245 k-points, bands at 1 k-point): 11 s on 16 vCPUs (AMD EPYC).", "r²SCAN single point with independent-particle optics, 2 runs (4 atoms, 256 k-points): 5 s (1 k-point for the optics, 8 empty bands) and 14 s (14 empty bands) on 4 vCPUs (AMD EPYC).", "Together these used 4.2 vCPU-minutes."]}}